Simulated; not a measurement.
{"formula": "CaLa2Cu2O6", "space_group": "I4/mmm", "property": "phonon spectrum", "method": {"name": "harmonic phonons by finite displacements in r²SCAN", "program": "Our DFT code for the forces and phonopy 4.13 for the interpolation, with our own scripts for the force constants and sums", "known_error": "In our tests of r²SCAN, 11 of 136 crystals with a measured structure had an imaginary mode, and in 7 crystals whose lowest mode was at 20i to 73i cm⁻¹, VASP's lay within 9 cm⁻¹ of it."}, "notes": ["The force constants are from frozen waves at 8 distinct wavevectors, on a superlattice that is at least 10 Å across.", "Its magnetic state has less symmetry than its space group, as has any distortion that comes with it, which can split modes, and where it makes two kinds of one named point, the softer is listed.", "The LO–TO splitting is from Born charges and ε∞ found by perturbation theory in our DFT code with PBEsol+U, on the crystal as relaxed in PBEsol+U, with a U of 7 eV on Cu, so the longitudinal modes and the highest frequency are less sure than the rest.", "The optical frequencies at Γ are without the shift of the longitudinal modes.", "The zone's boundary is listed only where a wave doubles the cell.", "The dispersion's lines are in the reciprocal axes of the conventional cell, and run from Γ up to the wave that doubles the primitive cell. A point with * is interpolated, which is least sure for the lowest branches, and can make a real mode imaginary. At ζ = 0 the longitudinal modes have their shift for that direction. The moments make some equivalent directions unlike. Each line is only one of those, and its indices don't say which.", "A negative frequency is an imaginary one.", "Wavevectors q are in the reciprocal axes of the conventional cell.", "The remaining notes are on the crystal's structure and ground state.", "r²SCAN can choose the wrong magnetic order, or give one to a crystal that really has none."], "caution": "Some of these results are doubtful; see the notes after them.", "structure": {"cell": {"a": 3.81, "c": 19.348}, "sites": [["Ca", "2a", 0, 0, 0], ["La", "4e", 0, 0, 0.1748], ["Cu", "4e", 0, 0, 0.4195], ["O", "4e", 0, 0, 0.2952], ["O", "8g", 0, 0.5, 0.0819]], "relaxed_in": "r²SCAN", "starting_structure": "a calculated one from the Open Quantum Materials Database"}, "values": {"has_imaginary_modes": true, "most_imaginary_frequency_cm-1": -70, "most_imaginary_at": "q = (1/2, 1/2, 0)", "highest_frequency_cm-1": 691, "optical_frequencies_at_gamma_cm-1": [59, 59, 90, 90, 125, 125, 127, 137, 137, 142, 197, 201, 207, 207, 225, 225, 251, 277, 278, 347, 347, 354, 354, 400, 433, 511, 648, 648, 651, 651], "highest_longitudinal_frequency_at_gamma_cm-1": 691, "frequencies_at_zone_boundary_cm-1": {"q = (1/2, 1/2, 0)": [-69, -53, 91, 93, 126, 129, 140, 151, 152, 158, 159, 164, 201, 201, 202, 228, 235, 253, 272, 297, 304, 325, 329, 341, 343, 370, 374, 461, 488, 491, 493, 643, 645], "q = (0, 0, 1)": [43, 43, 46, 46, 89, 94, 94, 101, 101, 104, 142, 158, 158, 181, 196, 200, 200, 228, 228, 278, 290, 347, 347, 354, 354, 398, 420, 443, 574, 648, 648, 651, 651], "q = (1/2, 0, 1/2)": [72, 72, 96, 112, 113, 128, 129, 163, 172, 182, 182, 185, 219, 220, 229, 232, 232, 247, 290, 297, 301, 316, 323, 330, 331, 362, 392, 453, 460, 585, 592, 634, 637]}, "dispersion_cm-1": {"(ζ, 0, 0)": {"ζ = 0": [0, 0, 0, 59, 59, 90, 120, 125, 127, 137, 137, 142, 172, 197, 201, 207, 225, 225, 231, 251, 277, 278, 347, 354, 354, 400, 400, 433, 511, 648, 648, 651, 691], "ζ = 1/2*": [72, 72, 99, 107, 112, 129, 132, 163, 172, 182, 182, 184, 219, 220, 228, 232, 240, 241, 293, 298, 301, 313, 323, 331, 332, 362, 392, 454, 459, 585, 592, 634, 637], "ζ = 1": [43, 43, 46, 46, 89, 94, 94, 101, 101, 104, 142, 158, 158, 181, 196, 200, 200, 228, 228, 278, 290, 347, 347, 354, 354, 398, 420, 443, 574, 648, 648, 651, 651]}, "(ζ, ζ, 0)": {"ζ = 0": [0, 0, 0, 59, 59, 90, 120, 125, 127, 137, 137, 142, 172, 197, 201, 207, 225, 225, 231, 251, 277, 278, 347, 354, 354, 400, 400, 433, 511, 648, 648, 651, 691], "ζ = 1/4*": [53, 80, 80, 87, 100, 118, 144, 145, 153, 160, 192, 195, 202, 205, 224, 242, 249, 256, 260, 276, 277, 280, 300, 302, 361, 377, 387, 464, 467, 559, 560, 662, 668], "ζ = 1/2": [-69, -53, 91, 93, 126, 129, 140, 151, 152, 158, 159, 164, 201, 201, 202, 228, 235, 253, 272, 297, 304, 325, 329, 341, 343, 370, 374, 461, 488, 491, 493, 643, 645]}, "(0, 0, ζ)": {"ζ = 0": [0, 0, 0, 59, 59, 90, 90, 125, 125, 127, 137, 137, 144, 197, 201, 207, 207, 225, 225, 277, 277, 347, 347, 354, 354, 400, 433, 438, 558, 648, 648, 651, 651], "ζ = 1/2*": [24, 24, 51, 56, 56, 91, 91, 111, 111, 122, 143, 150, 150, 190, 196, 204, 204, 226, 226, 277, 284, 347, 347, 354, 354, 399, 425, 441, 566, 648, 648, 651, 651], "ζ = 1": [43, 43, 46, 46, 89, 94, 94, 101, 101, 104, 142, 158, 158, 181, 196, 200, 200, 228, 228, 278, 290, 347, 347, 354, 354, 398, 420, 443, 574, 648, 648, 651, 651]}}, "density_of_states": {"bin_width_cm-1": 40, "percent_of_modes": [0, 6, 9, 12, 9, 14, 8, 8, 7, 5, 2, 5, 2, 2, 2, 2, 6, 0], "percent_imaginary": 0.6}, "mean_frequency_cm-1": null, "zero_point_energy_meV_per_atom": null, "vibrational_entropy_J_per_K_mol_atoms": null, "isochoric_heat_capacity_J_per_K_mol_atoms": null}, "ground_state": {"method": "r²SCAN", "program": "our DFT code", "energy_above_hull_meV_per_atom": 9, "magnetic_order": "antiferromagnetic"}, "notes_on_the_results": {"notes": ["There are imaginary modes at 2 of the 8 wavevectors that were calculated. The lowest calculated mode is 70i cm⁻¹ at q = (1/2, 1/2, 0). It has 74% of its kinetic energy on O and 26% on La, and moves the atoms mostly perpendicular to c. O moves furthest. So the crystal would distort at 0 K, unless zero-point motion prevents it. Heat can make such a structure stable, which harmonic phonons can't show.", "The sums over the modes don't count as values, since they need every mode to be real. With every imaginary mode, which is 0.6% of all, taken as a real one of the same size, the sums over the zone give a mean frequency of 276 cm⁻¹, a zero-point energy of 51.2 meV per atom, and at 298 K an entropy of 24.8 and a heat capacity of 21.0 J/(K·mol of atoms).", "The forces are those of its calculated antiferromagnetic order at 0 K.", "The remaining notes are on the crystal's structure and ground state.", "Without a U, the gap in r²SCAN of a compound with moments on an open d shell can be several times too narrow."]}, "run_times": {"this_property": ["Our DFT code, r²SCAN single point, 31 runs (spin-polarised): from 32 s (22 atoms, 256 k-points) to 2.6 min (44 atoms, 128 k-points) on 16 vCPUs (AMD EPYC), summing to 50 min.", "Our DFT code, r²SCAN single point, 38 runs (44 atoms, 128 k-points, spin-polarised): 2.2 to 7.9 min each on 16 vCPUs, summing to 2.5 h.", "Our DFT code, PBEsol+U single point, 4 runs (22 atoms, spin-polarised): from 9 s (24 k-points, light settings) to 15 s (36 k-points) on 4 vCPUs (AMD EPYC), summing to 44 s.", "Our DFT code, PBEsol+U single point (22 atoms, 144 k-points, spin-polarised): 11 s on 16 vCPUs (AMD EPYC).", "Our DFT code, PBEsol+U search for the lowest filling of the orbitals, 2 runs (22 atoms, 15 k-points, spin-polarised, light settings): 7 s each on 4 vCPUs (AMD EPYC).", "Our DFT code, PBEsol+U relaxation (22 atoms, 36 k-points, spin-polarised, 6 steps): 15 s on 16 vCPUs (AMD EPYC).", "Our DFT code, PBEsol+U single point with band energies, 2 runs (22 atoms, 144 k-points, spin-polarised): 16 s (bands at 36 k-points) and 19 s (bands at 62 k-points) on 16 vCPUs (AMD EPYC).", "Our DFT code, PBEsol+U DFPT permittivity and Born charges with their ground state (22 atoms, 120 k-points, 640-point k-mesh for the field's response in a reduced basis, spin-polarised): 12 min on 32 vCPUs (AMD EPYC).", "phonopy, phonon spectrum and thermal properties from given force constants (11 atoms): 7 s on 4 vCPUs (Intel Xeon).", "phonopy, phonon density of states from given force constants (11 atoms): 4 s on 4 vCPUs (Intel Xeon).", "phonopy, phonon dispersion from given force constants (11 atoms): 2 s on 4 vCPUs (Intel Xeon).", "Together these used 60 vCPU-hours."]}}